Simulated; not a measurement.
{"formula": "NaTcCl5", "space_group": "C2/c", "property": "refractive index and optical absorption", "method": {"name": "r²SCAN+rVV10 by independent particles, moved to HSE06's gap, without excitons, local fields, phonons or spin–orbit coupling", "program": "dft", "known_error": "We have no test on magnets, and in our tests on 54 other crystals with direct gaps over 1.2 eV, it missed the refractive index measured below the gap by 3% on average."}, "notes": ["In a magnet one shift for all transitions is crude, and those within an ion's own shell, which colour many such crystals, are missing.", "The onsets share the error of HSE06's gap. In our one test on a magnet of a 4d or 5d metal HSE06's gap was about 2 eV wider than the measured one, and in 44 magnetic insulators of 3d metals it missed by 0.7 eV on average.", "The remaining notes are on the crystal's structure and ground state.", "Without a U, the gap in r²SCAN+rVV10 of a compound with moments on an open d shell can be several times too narrow.", "r²SCAN+rVV10 can choose the wrong magnetic order, or give one to a crystal that really has none."], "caution": "The crystal's structure or ground state is in some doubt; see the notes after the results.", "structure": {"cell": {"a": 7.421, "b": 10.889, "c": 8.646, "beta": 106.81}, "sites": [["Na", "4e", 0, 0.4007, 0.25], ["Tc", "4a", 0, 0, 0], ["Cl", "4e", 0, 0.0991, 0.25], ["Cl", "8f", 0.1326, 0.1809, 0.6245], ["Cl", "8f", 0.197, 0.4206, 0.9673]], "relaxed_in": "r²SCAN+rVV10", "starting_structure": "a calculated one from the Alexandria database"}, "values": {"refractive_index_at_long_wavelengths": 2.09, "electronic_permittivity": 4.37, "refractive_index_at_589_nm": 2.27, "refractive_index_at_589_nm_by_polarisation": {"at 3° from a": 2.24, "nearly perpendicular to the ab plane": 2.28, "along b": 2.31}, "birefringence_at_long_wavelengths": 0.024, "birefringence_at_589_nm": 0.074, "abbe_number": null, "onset_of_direct_absorption_at_1_per_μm_eV": 2.48, "onset_above_band_gap_eV": 0.25, "onset_of_direct_absorption_at_10_per_μm_eV": 3.03, "direct_absorption_at_589_nm_per_μm": 0, "efficiency_of_an_ideal_solar_cell_0.5_μm_thick_by_direct_absorption_percent": 11.4}, "ground_state": {"method": "r²SCAN+rVV10", "program": "dft", "energy_above_hull_meV_per_atom": 48, "magnetic_order": "antiferromagnetic"}, "notes_on_the_results": {"notes": ["Every transition is moved up by 0.99 eV, which makes the least direct gap 2.48 eV, as in HSE06. The band gap in HSE06 is 2.23 eV, and without phonons nothing is absorbed between the two.", "The transition across r²SCAN+rVV10's least direct gap is weak: its Kane energy 2|p|²/m is 0.07 eV, as a mean over polarisations. Several states lie at each end, and the Kane energy is summed over those at one end. No transition at that point up to 3.0 eV higher has a mean Kane energy of 1 eV.", "The polarisations' onsets lie close together: their spread, from where one reaches 1 per μm to where all do, is 0.03 eV.", "Up to 9 eV, the mean ε₂, smoothed by 0.1 eV, has peaks of 3.9 at 4.1 eV, 3.9 at 6.0 eV, 4.0 at 6.9 eV and 3.0 at 7.6 eV.", "The mean index rises by 0.2703 from 656 to 486 nm, for an Abbe number of 4.7, which doesn't count, since the crystal absorbs at or near those wavelengths.", "Sunlight (AM1.5G) offers 10.2 mA/cm² above the band gap of 2.23 eV, of which a film 500 nm thick on a mirror, with no reflection at its front, absorbs 6.5 by direct transitions. With only the radiative loss of a perfect absorber with that gap, a film's efficiency would be 11.4%.", "The remaining notes are on the crystal's structure and ground state.", "The crystal's relaxation moved far from the starting structure.", "The crystal's strongest bonds, judged by their lengths, formed layers before its relaxation, and now form a three-dimensional network."]}, "run_times": {"this_property": ["HSE06 single point with band energies (28 atoms, 12 k-points, bands at 8 k-points, spin-polarised): 88 s on 32 vCPUs (Intel Xeon).", "r²SCAN+rVV10 single point with independent-particle optics (28 atoms, 60 k-points, 261 bands, k·p interpolation between the k-points, spin-polarised): 3.1 min on 16 vCPUs (Intel Xeon).", "r²SCAN+rVV10 single point with independent-particle optics (28 atoms, 60 k-points, 1 k-point for the optics, 61 empty bands, spin-polarised): 67 s on 16 vCPUs (Intel Xeon).", "Together these used 1.9 vCPU-hours."]}}